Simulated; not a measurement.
{"series": "A molecule breaks one of a surface atom's bonds (the proton's relay: none; the surface: α-cristobalite SiO₂(101) with 4.9 single silanols per nm²; the site: 1; the bond: to *O (a back bond); the atom's end groups: F₃; the atom's bonds to the solid: 1; the added atom: Si through O)", "what_changes": "the etchant", "about": "These values are gathered from the members' own records, and the series may have further members that aren't given here. A pair of members is compared in the methods that have both. The methods disagree on it if two put it in opposite orders, each by more than any stated margin, and it's otherwise too close to tell if one is within that margin. Signs are counted likewise. A percentage is null where the mean size is within the margin. Agreement between methods doesn't show that they're right.", "quantities": [{"quantity": "the barrier from the lowest earlier minimum on the surface to the saddle, in eV", "methods_and_checks": ["Plane-wave PAW DFT on slabs in VASP 6.6.1, with no zero-point terms. A learned potential proposed the structures, r²SCAN+rVV10 converged them, and any other method is a single point on those. Where 17 saddles from the same search were set against experiments, mostly for small molecules on silicon and metals, r²SCAN+rVV10's energy from the gas was off by 0.38 eV on average (70% of their mean size), and too low in 16. Against seven measured activation energies of eliminations from silanes, halodisilanes and germanes in the gas, r²SCAN+rVV10 with zero-point terms was off by 0.18 eV on average (8%), and missed our mark on the changes between like reactions (0.28 eV off, or about 100% of their mean size). On those molecules ωB97M-V (7%) and CCSD(T) (5%) met our marks. The highest step of one atom's removal didn't predict the measured activation energies of eight whole etches of Si and SiO₂, and missed our mark. Three of those, all by halogens or their atoms, had a stage for which no path to a stable product was found, and the other five were off by 0.8 eV on average (about 80%). These checks, and any counts of repeated searches, are from calculations in our DFT code, another code. The quickest 26 of 28 steps that were searched afresh in both codes had the same sort of outcome, though in one a search found only a part of the path. Their r²SCAN+rVV10 barriers and other energies differed by a mean 0.018 eV (under 2%), and by at most 0.05 eV but for two reaction energies (0.13 and 0.28 eV), whose searches probably found different products. The other 2 weren't compared. RPBE has no dispersion term, so can put a state that dispersion binds, as it does a large adsorbed molecule, far too high. The methods' agreement is therefore also counted without it. A value “on a cluster” is a hybrid's on the slab, corrected to the named method on a cluster that is cut from it, and so isn't independent of that hybrid's."], "members": [{"member": "HCl", "r²SCAN+rVV10": 1.19, "CCSD(T) on a cluster": 1.42, "HSE06-D3(BJ)": 1.23, "rev-vdW-DF2": 1.18, "RPBE": 1.3, "ωB97M-V on a cluster": 1.28}, {"member": "HF", "r²SCAN+rVV10": 1.19, "CCSD(T) on a cluster": 1.39, "HSE06-D3(BJ)": 1.25, "rev-vdW-DF2": 1.15, "RPBE": 1.24, "ωB97M-V on a cluster": 1.28}, {"member": "H₂O", "note": "It counts from an adsorbed form off the path, in which the gas lies 5.8 Å from the nearest of the surface's reacting atoms, and 0.24 eV of it in r²SCAN+rVV10 is only the rise from there to the path's start.", "r²SCAN+rVV10": 1.36, "CCSD(T) on a cluster": 1.67, "HSE06-D3(BJ)": 1.49, "rev-vdW-DF2": 1.35, "RPBE": 1.7, "ωB97M-V on a cluster": 1.55}], "agreement": {"margin": 0.03, "all methods but CCSD(T) on a cluster and RPBE and ωB97M-V on a cluster": {"on_each_member's_sign": {"agree": 3, "disagree": 0}, "on_each_pair's_order": {"agree": 2, "disagree": 0, "too_close_to_tell": 1}}, "all methods": {"on_each_member's_sign": {"agree": 3, "disagree": 0}, "on_each_pair's_order": {"agree": 2, "disagree": 0, "too_close_to_tell": 1}}, "HSE06-D3(BJ) against r²SCAN+rVV10": {"on_each_member's_sign": {"agree": 3, "disagree": 0}, "on_each_pair's_order": {"agree": 2, "disagree": 0, "too_close_to_tell": 1}, "mean_difference": 0.0767, "mean_absolute_difference_as_percent_of_the_mean_size": 6.1, "mean_absolute_difference_in_changes_between_members_as_percent_of_their_mean_size": 52.9}, "rev-vdW-DF2 against r²SCAN+rVV10": {"on_each_member's_sign": {"agree": 3, "disagree": 0}, "on_each_pair's_order": {"agree": 2, "disagree": 0, "too_close_to_tell": 1}, "mean_difference": -0.02, "mean_absolute_difference_as_percent_of_the_mean_size": 1.6, "mean_absolute_difference_in_changes_between_members_as_percent_of_their_mean_size": 17.6}, "CCSD(T) on a cluster against r²SCAN+rVV10": {"on_each_member's_sign": {"agree": 3, "disagree": 0}, "on_each_pair's_order": {"agree": 2, "disagree": 0, "too_close_to_tell": 1}, "mean_difference": 0.247, "mean_absolute_difference_as_percent_of_the_mean_size": 19.8, "mean_absolute_difference_in_changes_between_members_as_percent_of_their_mean_size": 64.7}, "RPBE against r²SCAN+rVV10": {"on_each_member's_sign": {"agree": 3, "disagree": 0}, "on_each_pair's_order": {"agree": 2, "disagree": 0, "too_close_to_tell": 1}, "mean_difference": 0.167, "mean_absolute_difference_as_percent_of_the_mean_size": 13.4, "mean_absolute_difference_in_changes_between_members_as_percent_of_their_mean_size": 170.6}, "ωB97M-V on a cluster against r²SCAN+rVV10": {"on_each_member's_sign": {"agree": 3, "disagree": 0}, "on_each_pair's_order": {"agree": 2, "disagree": 0, "too_close_to_tell": 1}, "mean_difference": 0.123, "mean_absolute_difference_as_percent_of_the_mean_size": 9.9, "mean_absolute_difference_in_changes_between_members_as_percent_of_their_mean_size": 58.8}}}, {"quantity": "the largest rise on the whole way from the reactants to the products, any desorption included, in eV", "methods_and_checks": ["Plane-wave PAW DFT on slabs in VASP 6.6.1, with no zero-point terms. A learned potential proposed the structures, r²SCAN+rVV10 converged them, and any other method is a single point on those. Where 17 saddles from the same search were set against experiments, mostly for small molecules on silicon and metals, r²SCAN+rVV10's energy from the gas was off by 0.38 eV on average (70% of their mean size), and too low in 16. Against seven measured activation energies of eliminations from silanes, halodisilanes and germanes in the gas, r²SCAN+rVV10 with zero-point terms was off by 0.18 eV on average (8%), and missed our mark on the changes between like reactions (0.28 eV off, or about 100% of their mean size). On those molecules ωB97M-V (7%) and CCSD(T) (5%) met our marks. The highest step of one atom's removal didn't predict the measured activation energies of eight whole etches of Si and SiO₂, and missed our mark. Three of those, all by halogens or their atoms, had a stage for which no path to a stable product was found, and the other five were off by 0.8 eV on average (about 80%). These checks, and any counts of repeated searches, are from calculations in our DFT code, another code. The quickest 26 of 28 steps that were searched afresh in both codes had the same sort of outcome, though in one a search found only a part of the path. Their r²SCAN+rVV10 barriers and other energies differed by a mean 0.018 eV (under 2%), and by at most 0.05 eV but for two reaction energies (0.13 and 0.28 eV), whose searches probably found different products. The other 2 weren't compared. RPBE has no dispersion term, so can put a state that dispersion binds, as it does a large adsorbed molecule, far too high. The methods' agreement is therefore also counted without it. A value “on a cluster” is a hybrid's on the slab, corrected to the named method on a cluster that is cut from it, and so isn't independent of that hybrid's."], "members": [{"member": "HCl", "r²SCAN+rVV10": 1.19, "CCSD(T) on a cluster": 1.42, "HSE06-D3(BJ)": 1.23, "rev-vdW-DF2": 1.18, "RPBE": 1.3, "ωB97M-V on a cluster": 1.28}, {"member": "HF", "r²SCAN+rVV10": 1.19, "CCSD(T) on a cluster": 1.39, "HSE06-D3(BJ)": 1.25, "rev-vdW-DF2": 1.15, "RPBE": 1.24, "ωB97M-V on a cluster": 1.28}, {"member": "H₂O", "note": "It counts from an adsorbed form off the path, in which the gas lies 5.8 Å from the nearest of the surface's reacting atoms, and 0.24 eV of it in r²SCAN+rVV10 is only the rise from there to the path's start.", "r²SCAN+rVV10": 1.36, "CCSD(T) on a cluster": 1.67, "HSE06-D3(BJ)": 1.49, "rev-vdW-DF2": 1.35, "RPBE": 1.7, "ωB97M-V on a cluster": 1.55}], "agreement": {"margin": 0.03, "all methods but CCSD(T) on a cluster and RPBE and ωB97M-V on a cluster": {"on_each_member's_sign": {"agree": 3, "disagree": 0}, "on_each_pair's_order": {"agree": 2, "disagree": 0, "too_close_to_tell": 1}}, "all methods": {"on_each_member's_sign": {"agree": 3, "disagree": 0}, "on_each_pair's_order": {"agree": 2, "disagree": 0, "too_close_to_tell": 1}}, "HSE06-D3(BJ) against r²SCAN+rVV10": {"on_each_member's_sign": {"agree": 3, "disagree": 0}, "on_each_pair's_order": {"agree": 2, "disagree": 0, "too_close_to_tell": 1}, "mean_difference": 0.0767, "mean_absolute_difference_as_percent_of_the_mean_size": 6.1, "mean_absolute_difference_in_changes_between_members_as_percent_of_their_mean_size": 52.9}, "rev-vdW-DF2 against r²SCAN+rVV10": {"on_each_member's_sign": {"agree": 3, "disagree": 0}, "on_each_pair's_order": {"agree": 2, "disagree": 0, "too_close_to_tell": 1}, "mean_difference": -0.02, "mean_absolute_difference_as_percent_of_the_mean_size": 1.6, "mean_absolute_difference_in_changes_between_members_as_percent_of_their_mean_size": 17.6}, "CCSD(T) on a cluster against r²SCAN+rVV10": {"on_each_member's_sign": {"agree": 3, "disagree": 0}, "on_each_pair's_order": {"agree": 2, "disagree": 0, "too_close_to_tell": 1}, "mean_difference": 0.247, "mean_absolute_difference_as_percent_of_the_mean_size": 19.8, "mean_absolute_difference_in_changes_between_members_as_percent_of_their_mean_size": 64.7}, "RPBE against r²SCAN+rVV10": {"on_each_member's_sign": {"agree": 3, "disagree": 0}, "on_each_pair's_order": {"agree": 2, "disagree": 0, "too_close_to_tell": 1}, "mean_difference": 0.167, "mean_absolute_difference_as_percent_of_the_mean_size": 13.4, "mean_absolute_difference_in_changes_between_members_as_percent_of_their_mean_size": 170.6}, "ωB97M-V on a cluster against r²SCAN+rVV10": {"on_each_member's_sign": {"agree": 3, "disagree": 0}, "on_each_pair's_order": {"agree": 2, "disagree": 0, "too_close_to_tell": 1}, "mean_difference": 0.123, "mean_absolute_difference_as_percent_of_the_mean_size": 9.9, "mean_absolute_difference_in_changes_between_members_as_percent_of_their_mean_size": 58.8}}}, {"quantity": "the saddle's energy from the gas, in eV", "methods_and_checks": ["Plane-wave PAW DFT on slabs in VASP 6.6.1, with no zero-point terms. A learned potential proposed the structures, r²SCAN+rVV10 converged them, and any other method is a single point on those. Where 17 saddles from the same search were set against experiments, mostly for small molecules on silicon and metals, r²SCAN+rVV10's energy from the gas was off by 0.38 eV on average (70% of their mean size), and too low in 16. Against seven measured activation energies of eliminations from silanes, halodisilanes and germanes in the gas, r²SCAN+rVV10 with zero-point terms was off by 0.18 eV on average (8%), and missed our mark on the changes between like reactions (0.28 eV off, or about 100% of their mean size). On those molecules ωB97M-V (7%) and CCSD(T) (5%) met our marks. The highest step of one atom's removal didn't predict the measured activation energies of eight whole etches of Si and SiO₂, and missed our mark. Three of those, all by halogens or their atoms, had a stage for which no path to a stable product was found, and the other five were off by 0.8 eV on average (about 80%). These checks, and any counts of repeated searches, are from calculations in our DFT code, another code. The quickest 26 of 28 steps that were searched afresh in both codes had the same sort of outcome, though in one a search found only a part of the path. Their r²SCAN+rVV10 barriers and other energies differed by a mean 0.018 eV (under 2%), and by at most 0.05 eV but for two reaction energies (0.13 and 0.28 eV), whose searches probably found different products. The other 2 weren't compared. RPBE has no dispersion term, so can put a state that dispersion binds, as it does a large adsorbed molecule, far too high. The methods' agreement is therefore also counted without it. A value “on a cluster” is a hybrid's on the slab, corrected to the named method on a cluster that is cut from it, and so isn't independent of that hybrid's."], "members": [{"member": "HCl", "r²SCAN+rVV10": 0.76, "CCSD(T) on a cluster": 1.02, "HSE06-D3(BJ)": 0.82, "rev-vdW-DF2": 0.77, "RPBE": 1.25, "ωB97M-V on a cluster": 0.87}, {"member": "HF", "r²SCAN+rVV10": 0.55, "CCSD(T) on a cluster": 0.84, "HSE06-D3(BJ)": 0.7, "rev-vdW-DF2": 0.58, "RPBE": 0.97, "ωB97M-V on a cluster": 0.71}, {"member": "H₂O", "r²SCAN+rVV10": 0.61, "CCSD(T) on a cluster": 0.94, "HSE06-D3(BJ)": 0.76, "rev-vdW-DF2": 0.66, "RPBE": 1.31, "ωB97M-V on a cluster": 0.81}], "agreement": {"margin": 0.03, "all methods but CCSD(T) on a cluster and RPBE and ωB97M-V on a cluster": {"on_each_member's_sign": {"agree": 3, "disagree": 0}, "on_each_pair's_order": {"agree": 3, "disagree": 0}}, "all methods": {"on_each_member's_sign": {"agree": 3, "disagree": 0}, "on_each_pair's_order": {"agree": 2, "disagree": 1}}, "HSE06-D3(BJ) against r²SCAN+rVV10": {"on_each_member's_sign": {"agree": 3, "disagree": 0}, "on_each_pair's_order": {"agree": 3, "disagree": 0}, "mean_difference": 0.12, "mean_absolute_difference_as_percent_of_the_mean_size": 18.7, "mean_absolute_difference_in_changes_between_members_as_percent_of_their_mean_size": 42.9}, "rev-vdW-DF2 against r²SCAN+rVV10": {"on_each_member's_sign": {"agree": 3, "disagree": 0}, "on_each_pair's_order": {"agree": 3, "disagree": 0}, "mean_difference": 0.03, "mean_absolute_difference_as_percent_of_the_mean_size": 4.7, "mean_absolute_difference_in_changes_between_members_as_percent_of_their_mean_size": 19.0}, "CCSD(T) on a cluster against r²SCAN+rVV10": {"on_each_member's_sign": {"agree": 3, "disagree": 0}, "on_each_pair's_order": {"agree": 3, "disagree": 0}, "mean_difference": 0.293, "mean_absolute_difference_as_percent_of_the_mean_size": 45.8, "mean_absolute_difference_in_changes_between_members_as_percent_of_their_mean_size": 33.3}, "RPBE against r²SCAN+rVV10": {"on_each_member's_sign": {"agree": 3, "disagree": 0}, "on_each_pair's_order": {"agree": 2, "disagree": 1}, "mean_difference": 0.537, "mean_absolute_difference_as_percent_of_the_mean_size": 83.9, "mean_absolute_difference_in_changes_between_members_as_percent_of_their_mean_size": 133.3}, "ωB97M-V on a cluster against r²SCAN+rVV10": {"on_each_member's_sign": {"agree": 3, "disagree": 0}, "on_each_pair's_order": {"agree": 3, "disagree": 0}, "mean_difference": 0.157, "mean_absolute_difference_as_percent_of_the_mean_size": 24.5, "mean_absolute_difference_in_changes_between_members_as_percent_of_their_mean_size": 42.9}}}, {"quantity": "the adsorption energy, in eV", "methods_and_checks": ["Plane-wave PAW DFT on slabs in VASP 6.6.1, with no zero-point terms. A learned potential proposed the structures, r²SCAN+rVV10 converged them, and any other method is a single point on those. Where 17 saddles from the same search were set against experiments, mostly for small molecules on silicon and metals, r²SCAN+rVV10's energy from the gas was off by 0.38 eV on average (70% of their mean size), and too low in 16. Against seven measured activation energies of eliminations from silanes, halodisilanes and germanes in the gas, r²SCAN+rVV10 with zero-point terms was off by 0.18 eV on average (8%), and missed our mark on the changes between like reactions (0.28 eV off, or about 100% of their mean size). On those molecules ωB97M-V (7%) and CCSD(T) (5%) met our marks. The highest step of one atom's removal didn't predict the measured activation energies of eight whole etches of Si and SiO₂, and missed our mark. Three of those, all by halogens or their atoms, had a stage for which no path to a stable product was found, and the other five were off by 0.8 eV on average (about 80%). These checks, and any counts of repeated searches, are from calculations in our DFT code, another code. The quickest 26 of 28 steps that were searched afresh in both codes had the same sort of outcome, though in one a search found only a part of the path. Their r²SCAN+rVV10 barriers and other energies differed by a mean 0.018 eV (under 2%), and by at most 0.05 eV but for two reaction energies (0.13 and 0.28 eV), whose searches probably found different products. The other 2 weren't compared. RPBE has no dispersion term, so can put a state that dispersion binds, as it does a large adsorbed molecule, far too high. The methods' agreement is therefore also counted without it. A value “on a cluster” is a hybrid's on the slab, corrected to the named method on a cluster that is cut from it, and so isn't independent of that hybrid's."], "members": [{"member": "HCl", "r²SCAN+rVV10": -0.43, "CCSD(T) on a cluster": -0.4, "HSE06-D3(BJ)": -0.42, "rev-vdW-DF2": -0.4, "RPBE": -0.05, "ωB97M-V on a cluster": -0.41}, {"member": "HF", "r²SCAN+rVV10": -0.64, "CCSD(T) on a cluster": -0.55, "HSE06-D3(BJ)": -0.55, "rev-vdW-DF2": -0.57, "RPBE": -0.28, "ωB97M-V on a cluster": -0.57}, {"member": "H₂O", "r²SCAN+rVV10": -0.75, "CCSD(T) on a cluster": -0.73, "HSE06-D3(BJ)": -0.73, "rev-vdW-DF2": -0.69, "RPBE": -0.39, "ωB97M-V on a cluster": -0.73}], "agreement": {"margin": 0.03, "all methods but CCSD(T) on a cluster and RPBE and ωB97M-V on a cluster": {"on_each_member's_sign": {"agree": 3, "disagree": 0}, "on_each_pair's_order": {"agree": 3, "disagree": 0}}, "all methods": {"on_each_member's_sign": {"agree": 3, "disagree": 0}, "on_each_pair's_order": {"agree": 3, "disagree": 0}}, "HSE06-D3(BJ) against r²SCAN+rVV10": {"on_each_member's_sign": {"agree": 3, "disagree": 0}, "on_each_pair's_order": {"agree": 3, "disagree": 0}, "mean_difference": 0.04, "mean_absolute_difference_as_percent_of_the_mean_size": 6.6, "mean_absolute_difference_in_changes_between_members_as_percent_of_their_mean_size": 25.0}, "rev-vdW-DF2 against r²SCAN+rVV10": {"on_each_member's_sign": {"agree": 3, "disagree": 0}, "on_each_pair's_order": {"agree": 3, "disagree": 0}, "mean_difference": 0.0533, "mean_absolute_difference_as_percent_of_the_mean_size": 8.8, "mean_absolute_difference_in_changes_between_members_as_percent_of_their_mean_size": 12.5}, "CCSD(T) on a cluster against r²SCAN+rVV10": {"on_each_member's_sign": {"agree": 3, "disagree": 0}, "on_each_pair's_order": {"agree": 3, "disagree": 0}, "mean_difference": 0.0467, "mean_absolute_difference_as_percent_of_the_mean_size": 7.7, "mean_absolute_difference_in_changes_between_members_as_percent_of_their_mean_size": 21.9}, "RPBE against r²SCAN+rVV10": {"on_each_member's_sign": {"agree": 3, "disagree": 0}, "on_each_pair's_order": {"agree": 3, "disagree": 0}, "mean_difference": 0.367, "mean_absolute_difference_as_percent_of_the_mean_size": 60.4, "mean_absolute_difference_in_changes_between_members_as_percent_of_their_mean_size": 6.3}, "ωB97M-V on a cluster against r²SCAN+rVV10": {"on_each_member's_sign": {"agree": 3, "disagree": 0}, "on_each_pair's_order": {"agree": 3, "disagree": 0}, "mean_difference": 0.0367, "mean_absolute_difference_as_percent_of_the_mean_size": 6.0, "mean_absolute_difference_in_changes_between_members_as_percent_of_their_mean_size": 15.6}}}, {"quantity": "the reaction energy, in eV", "methods_and_checks": ["Plane-wave PAW DFT on slabs in VASP 6.6.1, with no zero-point terms. A learned potential proposed the structures, r²SCAN+rVV10 converged them, and any other method is a single point on those. Where 17 saddles from the same search were set against experiments, mostly for small molecules on silicon and metals, r²SCAN+rVV10's energy from the gas was off by 0.38 eV on average (70% of their mean size), and too low in 16. Against seven measured activation energies of eliminations from silanes, halodisilanes and germanes in the gas, r²SCAN+rVV10 with zero-point terms was off by 0.18 eV on average (8%), and missed our mark on the changes between like reactions (0.28 eV off, or about 100% of their mean size). On those molecules ωB97M-V (7%) and CCSD(T) (5%) met our marks. The highest step of one atom's removal didn't predict the measured activation energies of eight whole etches of Si and SiO₂, and missed our mark. Three of those, all by halogens or their atoms, had a stage for which no path to a stable product was found, and the other five were off by 0.8 eV on average (about 80%). These checks, and any counts of repeated searches, are from calculations in our DFT code, another code. The quickest 26 of 28 steps that were searched afresh in both codes had the same sort of outcome, though in one a search found only a part of the path. Their r²SCAN+rVV10 barriers and other energies differed by a mean 0.018 eV (under 2%), and by at most 0.05 eV but for two reaction energies (0.13 and 0.28 eV), whose searches probably found different products. The other 2 weren't compared. RPBE has no dispersion term, so can put a state that dispersion binds, as it does a large adsorbed molecule, far too high. The methods' agreement is therefore also counted without it. A value “on a cluster” is a hybrid's on the slab, corrected to the named method on a cluster that is cut from it, and so isn't independent of that hybrid's."], "members": [{"member": "HCl", "r²SCAN+rVV10": 0.52, "CCSD(T) on a cluster": 0.64, "HSE06-D3(BJ)": 0.53, "rev-vdW-DF2": 0.42, "RPBE": 0.22, "ωB97M-V on a cluster": 0.57}, {"member": "HF", "r²SCAN+rVV10": -0.03, "CCSD(T) on a cluster": 0.04, "HSE06-D3(BJ)": 0.06, "rev-vdW-DF2": -0.07, "RPBE": -0.26, "ωB97M-V on a cluster": 0.04}, {"member": "H₂O", "r²SCAN+rVV10": 0.36, "CCSD(T) on a cluster": 0.43, "HSE06-D3(BJ)": 0.4, "rev-vdW-DF2": 0.3, "RPBE": 0.1, "ωB97M-V on a cluster": 0.4}], "agreement": {"margin": 0.03, "all methods but CCSD(T) on a cluster and RPBE and ωB97M-V on a cluster": {"on_each_member's_sign": {"agree": 2, "disagree": 1}, "on_each_pair's_order": {"agree": 3, "disagree": 0}}, "all methods": {"on_each_member's_sign": {"agree": 2, "disagree": 1}, "on_each_pair's_order": {"agree": 3, "disagree": 0}}, "HSE06-D3(BJ) against r²SCAN+rVV10": {"on_each_member's_sign": {"agree": 2, "disagree": 0, "too_close_to_tell": 1}, "on_each_pair's_order": {"agree": 3, "disagree": 0}, "mean_difference": 0.0467, "mean_absolute_difference_as_percent_of_the_mean_size": 15.4, "mean_absolute_difference_in_changes_between_members_as_percent_of_their_mean_size": 14.5}, "rev-vdW-DF2 against r²SCAN+rVV10": {"on_each_member's_sign": {"agree": 2, "disagree": 0, "too_close_to_tell": 1}, "on_each_pair's_order": {"agree": 3, "disagree": 0}, "mean_difference": -0.0667, "mean_absolute_difference_as_percent_of_the_mean_size": 22.0, "mean_absolute_difference_in_changes_between_members_as_percent_of_their_mean_size": 10.9}, "CCSD(T) on a cluster against r²SCAN+rVV10": {"on_each_member's_sign": {"agree": 2, "disagree": 0, "too_close_to_tell": 1}, "on_each_pair's_order": {"agree": 3, "disagree": 0}, "mean_difference": 0.0867, "mean_absolute_difference_as_percent_of_the_mean_size": 28.6, "mean_absolute_difference_in_changes_between_members_as_percent_of_their_mean_size": 9.1}, "RPBE against r²SCAN+rVV10": {"on_each_member's_sign": {"agree": 2, "disagree": 0, "too_close_to_tell": 1}, "on_each_pair's_order": {"agree": 3, "disagree": 0}, "mean_difference": -0.263, "mean_absolute_difference_as_percent_of_the_mean_size": 86.8, "mean_absolute_difference_in_changes_between_members_as_percent_of_their_mean_size": 12.7}, "ωB97M-V on a cluster against r²SCAN+rVV10": {"on_each_member's_sign": {"agree": 2, "disagree": 0, "too_close_to_tell": 1}, "on_each_pair's_order": {"agree": 3, "disagree": 0}, "mean_difference": 0.0533, "mean_absolute_difference_as_percent_of_the_mean_size": 17.6, "mean_absolute_difference_in_changes_between_members_as_percent_of_their_mean_size": 5.5}}}]}